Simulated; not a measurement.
{"formula": "TcO2F", "space_group": "Imma", "property": "band gap", "method": {"name": "HSE06, without phonons or spin–orbit coupling", "program": "dft", "known_error": "In our tests HSE06 closed several narrow gaps, of up to 0.3 eV, and an optical one of 0.75 eV. A zero can also be false where the real crystal has a lower symmetry."}, "notes": ["The calculation keeps the crystal's symmetry, so it could miss a gap that needs orbitals or charges to order, or atoms to pair."], "structure": {"cell": {"a": 5.46, "b": 7.385, "c": 5.459}, "sites": [["Tc", "4e", 0, 0.25, 0.0317], ["O", "4a", 0, 0, 0], ["O", "4c", 0.25, 0.25, 0.25], ["F", "4d", 0.25, 0.25, 0.75]], "relaxed_in": "r²SCAN", "starting_structure": "a calculated one from the Alexandria database"}, "values": {"band_gap_eV": 0.0}, "ground_state": {"method": "r²SCAN", "program": "dft", "energy_above_hull_meV_per_atom": 0, "band_gap_eV": 0.0, "magnetic_order": "none"}, "notes_on_the_results": {"notes": ["The remaining notes are on the crystal's structure and ground state.", "The crystal's relaxation began in space group Ima2 with 8 atoms in the primitive cell, and ended within 0.03 Å of the higher symmetry of space group Imma."]}, "run_times": {"this_property": ["HSE06 single point with band energies (8 atoms, 5×5×5 k-mesh, bands at 9 k-points): 14 s on 16 vCPUs (AMD EPYC).", "HSE06 single point (8 atoms, 5×5×5 k-mesh): 10 s on 16 vCPUs (AMD EPYC).", "Together these used 6.4 vCPU-minutes."]}}